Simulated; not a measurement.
{"formula": "Zr6CO", "space_group": "P-31c", "property": "surface energy and work function", "of": {"face": "(1 0 -1 0)", "termination": "half a plane of Zr4O2, with Zr4C at 1.58 Å beneath it as cut"}, "method": {"name": "r²SCAN on a slab", "program": "dft", "known_error": "In our r²SCAN tests, work functions were 0.2 eV too low on average and up to 0.7 (37 faces of 16 crystals), and five elements' mean surface energies within 21% of measurement; compounds' are untested."}, "notes": ["The surface stress is rough: in our test on one face of a metal, it went from 0.8 to 1.9 N/m with the mesh and the thickness.", "The cut leaves half of one plane on each side, and a face that ends in a whole plane can have very different values.", "The cut breaks 43.1 Zr–Zr (3.23 to 3.42 Å) and 9.9 Zr–O (2.29 Å) bonds per nm², for the two new faces together.", "The slab is bare and stoichiometric. A learned potential (PET-OMat) chose its cut and starting positions, from which r²SCAN relaxed it. A reconstruction may have been missed, and no other thickness was tried."], "structure": {"cell": {"a": 5.696, "c": 10.587}, "sites": [["Zr", "12i", 0.0146, 0.3362, 0.1242], ["C", "2c", "1/3", "2/3", 0.25], ["O", "2b", 0, 0, 0]], "relaxed_in": "r²SCAN", "starting_structure": "a calculated one from the Alexandria database", "slab": {"atoms": 48, "thickness_A": 14.8, "surface_cell": {"a": 5.7, "b": 10.59, "gamma": 90.0}}}, "values": {"surface_energy_J_per_m2": 1.87, "work_function_eV": 3.26, "tensile_surface_stress_averaged_over_directions_N_per_m": 2.2, "outer_atoms_move_out_from_slab_middle_A": {"Zr": {"least": -0.11, "greatest": 0.01}, "O": -0.53}}, "ground_state": {"method": "r²SCAN", "program": "dft", "energy_above_hull_meV_per_atom": 40, "magnetic_order": "none"}, "notes_on_the_results": {"notes": ["Another cut of this face gives 1.95 J/m², as the mean of its two sides."]}, "run_times": {"this_property": ["The learned potential PET-OMat, first guess at the structure, which DFT may not use (16 atoms): 10 s on 4 vCPUs (AMD EPYC).", "The learned potential PET-OMat, screening and relaxations of candidate slabs, 3 runs (at most 112 atoms): from 58 s (1 face) to 3.9 min (14 faces) on 16 vCPUs, summing to 6.0 min.", "r²SCAN relaxation in a fixed cell, 6 runs (cell with vacuum): from 16 s (16 atoms, 49 k-points, 5 steps) to 3.3 min (48 atoms, 21 k-points, 8 steps) on 16 vCPUs (Intel Xeon), summing to 14 min.", "r²SCAN single point, 10 runs: from 20 s (16 atoms, 100 k-points, cell with vacuum) to 3.3 min (48 atoms, 50 k-points, cell with vacuum) on 16 vCPUs (Intel Xeon), summing to 18 min.", "Together these used 10 vCPU-hours.", "These runs were for 6 cuts of its faces together."]}}